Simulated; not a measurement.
{"formula": "Hf2VRh", "space_group": "P4/mmm", "property": "relaxed structure and formation energy", "method": {"name": "r²SCAN", "program": "dft", "known_error": "On magnetic metals in our tests, it missed measured formation enthalpies by 0.08 eV per atom and volumes by 2% on average. Its competing phases and elements may have used any of our builds. Put on one zero, their energies agreed within 0.13 meV per atom in nine of ten, but about one magnetic run in fifty ended in another state."}, "notes": ["A learned potential took the relaxation's first steps, and DFT finished it. No distortion of lower symmetry was looked for, except any that an order of spins or orbitals brings, so the crystal may be unstable against one.", "The values with spin–orbit coupling rest on a further run, with no atom moved and the spins started along c. All the others leave it out.", "The hull is built from a list of measured and predicted phases of these elements, in the same method. Most of those were relaxed by a learned potential and then loosely by DFT, which in a few left the potential's cell as it was.", "In our tests the cohesive energies of 22 transition metals missed by 0.4 eV per atom on average, and a compound carries its elements' errors in proportion.", "The states at the Fermi level are averaged over about 0.1 eV.", "The formation energy is relative to hcp Hf, bcc V and fcc Rh.", "r²SCAN can give a metal moments that are too large, or that the real one lacks, and can choose the wrong order."], "structure": {"cell": {"a": 3.306, "c": 6.497}, "sites": [["Hf", "2g", 0, 0, 0.2558], ["V", "1c", 0.5, 0.5, 0], ["Rh", "1d", 0.5, 0.5, 0.5]], "relaxed_in": "r²SCAN", "before_relaxation": {"source": "a calculated one from the Alexandria database", "space_group": "P4/mmm", "cell": {"a": 3.252, "c": 6.622}, "sites": [["Hf", "2g", 0, 0, 0.2508], ["V", "1c", 0.5, 0.5, 0], ["Rh", "1d", 0.5, 0.5, 0.5]]}}, "values": {"formation_energy_eV_per_atom": -0.517, "energy_above_hull_meV_per_atom": 0, "cohesive_energy_eV_per_atom": 6.23, "band_gap_eV": 0.0, "states_at_fermi_level_per_eV_per_atom": 0.83, "unenhanced_sommerfeld_coefficient_mJ_per_K2_per_mol_of_atoms": 1.95, "density_g_per_cm3": 11.95, "volume_Å3_per_atom": 17.75, "magnetic_order": "antiferromagnetic", "kind_of_order_is_decided_in_this_method": true, "net_moment_μB_per_formula_unit": 0.0, "formation_energy_with_spin_orbit_eV_per_atom": -0.525, "band_gap_with_spin_orbit_eV": 0.0, "states_at_fermi_level_with_spin_orbit_per_eV_per_atom": 0.82, "dimensions_of_bonding": 3, "is_polar": false, "nearest_neighbours_Å": {"Hf–Rh": 2.83, "Hf–V": 2.87}, "neighbours": {"Hf": "4 Rh at 2.83 Å, 4 V at 2.87 Å and 6 Hf (1 at 3.17, 4 at 3.31 and 1 at 3.32 Å)", "V": "8 Hf at 2.87 Å, 2 Rh at 3.25 Å and 4 V at 3.31 Å", "Rh": "8 Hf at 2.83 Å, 2 V at 3.25 Å and 4 Rh at 3.31 Å"}, "lowest_mixture_of_other_formulas": [{"formula": "Hf2V3Rh", "space_group": "R-3m", "share_of_atoms": 0.5, "formation_energy_eV_per_atom": -0.376, "structure_is_from": "Alexandria"}, {"formula": "Hf2Rh", "space_group": "I4/mmm", "share_of_atoms": 0.5, "formation_energy_eV_per_atom": -0.641, "structure_is_by_analogy": true}], "energy_above_that_mixture_meV_per_atom": -9}, "notes_on_the_results": {"notes": ["Another structure of this formula, one built by analogy with a form of Hf₂MnRh, in space group Fm-3m, lies 63 meV per atom above the crystal."]}, "run_times": {"relaxation_and_ground_state": ["The learned potential PET-OMat, first guess at the structure, which DFT may not use (4 atoms): 7 s on 4 vCPUs (AMD EPYC).", "r²SCAN single point, 11 runs: from 7 s (4 atoms, 432 k-points, light settings) to 42 s (16 atoms, 128 k-points, spin-polarised, light settings) on 4 vCPUs (Intel Xeon), summing to 3.4 min.", "r²SCAN single point, 3 runs (spin-polarised): from 17 s (8 atoms, 1,568 k-points) to 1.9 min (16 atoms, 784 k-points) on 16 vCPUs, summing to 2.5 min.", "r²SCAN relaxation (4 atoms, 512 k-points, spin-polarised, 6 steps): 27 s on 4 vCPUs (Intel Xeon).", "r²SCAN relaxation, 6 runs (spin-polarised): from 8 s (8 atoms, 256 k-points, 5 steps) to 32 s (8 atoms, 1,568 k-points, 4 steps) on 16 vCPUs (AMD EPYC), summing to 1.8 min.", "r²SCAN single point with band energies (8 atoms, 1,568 k-points, bands at 157 k-points, spin-polarised): 26 s on 16 vCPUs (AMD EPYC).", "r²SCAN single point with density of states (8 atoms, 180 k-points, 1,440-point k-mesh for the density of states, spin-polarised): 8 s on 16 vCPUs (AMD EPYC).", "r²SCAN+SOC single point with density of states (8 atoms, 180 k-points, 1,440-point k-mesh for the density of states): 29 s on 16 vCPUs (AMD EPYC).", "Together these used 1.7 vCPU-hours."]}}